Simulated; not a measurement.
{"formula": "CdScNpO6", "space_group": "P-31c", "property": "spin–orbit splittings at the band edges", "method": {"name": "r²SCAN with spin–orbit coupling", "program": "dft", "known_error": "In our tests on 11 semiconductors with no atom heavier than tellurium, r²SCAN's split-off energies were typically 5% under the measured ones (in Carrier and Wei, arXiv:cond-mat/0403409), while its gaps are usually too narrow, and its spin splittings have had only one test against measurement (Sakano et al., arXiv:1205.3005)."}, "notes": ["The bands, and so the gap, were made self-consistent with spin–orbit coupling, with no atom moved.", "The crystal has an inversion, which with time reversal keeps every level twofold, so no band's spins are split.", "Coordinates of k are in the reciprocal axes of the conventional cell.", "The remaining notes are on the crystal's structure and ground state.", "Where empty 5f levels set the gap, that in r²SCAN can be far narrower than a hybrid functional's, and we haven't tested it against measurement.", "With spin–orbit coupling a gap in r²SCAN is usually too narrow, so it needn't be nearer the real one than the gap without."], "values": {"r²SCAN_gap_without_the_coupling_eV": 1.23, "r²SCAN_gap_with_the_coupling_eV": 1.0, "valence_top_at": "near k = (0.67, −0.33, 0.19)", "conduction_bottom_at": "Γ", "valence_spin_splitting_meV": 0, "valence_spin_splitting_coefficient_α_eV_Å": 0, "conduction_spin_splitting_meV": 0, "conduction_spin_splitting_coefficient_α_eV_Å": 0}, "structure": {"cell": {"a": 5.508, "c": 9.25}, "sites": [["Cd", "2b", 0, 0, 0], ["Sc", "2c", "1/3", "2/3", 0.25], ["Np", "2d", "2/3", "1/3", 0.25], ["O", "12i", 0.0123, 0.3635, 0.6374]], "relaxed_in": "r²SCAN", "starting_structure": "a calculated one from the Alexandria database"}, "ground_state": {"method": "r²SCAN", "program": "dft", "energy_above_hull_meV_per_atom": 77, "magnetic_order": "none"}, "notes_on_the_results": {"notes": ["Without the coupling, neither edge is a threefold level that lies clear of the other bands, so no split-off energy is given."]}, "run_times": {"this_property": ["r²SCAN+SOC single point with band energies (18 atoms, 48 k-points, with a search for the band edges over many further k-points): 1.9 min on 16 vCPUs (AMD EPYC)."]}}